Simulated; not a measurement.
{"formula": "Tl2PtU3O12", "space_group": "R-3m", "property": "band gap", "method": {"name": "HSE06, without phonons or spin–orbit coupling, but for the values that name the coupling", "program": "dft", "known_error": "In our three tests on gaps that end in an empty f level, HSE06 without spin–orbit coupling lay 0 to 1.1 eV above the measured optical gap."}, "notes": ["If this gap lies between the filled and the empty d levels of Pt, excitations within that shell can absorb light far below it.", "The change that spin–orbit coupling makes to the gap is from HSE06 made self-consistent with it.", "Coordinates of k are in the reciprocal axes of the conventional cell."], "values": {"band_gap_eV": 2.97, "gap_type": "direct", "valence_top_at": "zone-boundary point k = (0, 0, 1.5)", "conduction_bottom_at": "zone-boundary point k = (0, 0, 1.5)", "least_direct_gap_eV": 2.97, "band_gap_with_spin_orbit_eV": 2.72, "least_direct_gap_with_spin_orbit_eV": 2.72}, "structure": {"cell": {"a": 7.902, "c": 17.974}, "sites": [["Tl", "6c", 0, 0, 0.338], ["Pt", "3a", 0, 0, 0], ["U", "9d", 0.5, 0, 0.5], ["O", "18h", 0.1202, 0.8798, 0.9388], ["O", "18h", 0.122, 0.878, 0.1975]], "relaxed_in": "r²SCAN", "starting_structure": "a calculated one from the Alexandria database"}, "ground_state": {"method": "r²SCAN", "program": "dft", "energy_above_hull_meV_per_atom": 65, "band_gap_eV": 1.44, "band_gap_with_spin_orbit_eV": 1.21, "magnetic_order": "none"}, "run_times": {"this_property": ["HSE06 single point (18 atoms, 4×4×4 k-mesh): 79 s on 16 vCPUs (Intel Xeon).", "HSE06 single point with band energies (18 atoms, 16 k-points, bands at 1 k-point): 32 s on 16 vCPUs (Intel Xeon).", "HSE06+SOC single point with band energies (18 atoms, 16 k-points, bands at 1 k-point): 2.8 min on 32 vCPUs (Intel Xeon).", "Together these used 2.0 vCPU-hours."]}}